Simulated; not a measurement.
{"material": "Mo(110) on BeAl₂O₄(100) (olivine structure)", "family": "metal films on oxides and halides", "design": {"metal": "Mo(110)", "substrate": "BeAl2O4(100)"}, "interface": "Mo(110) on BeAl₂O₄(100) (olivine structure)", "metal_structure": "bcc", "model": "A clean film on a clean face, at 0 K. It is strained to a common cell with at least six of its atoms to a layer, and never to a smaller one or a multiple of that, even where the two lattices match, so it usually meets the face at many different sites. The work of adhesion is the work to part them, or twice the metal's surface energy if that is less. The contact angle follows from it by the Young–Dupré equation.", "method": "r²SCAN+rVV10 with PAW at 450 eV, in the DFT code. The learned potential PET-MAD searched for the face's reconstruction and the film's placing, and DFT relaxed the lowest that it found, with the ceramic's lower half held and the film's outer layers rigid. There is no dipole correction. Each material's crystal and surface energy, and an insulator's band edges, were calculated once beforehand, and aren't among this design's timed runs.", "check_against_measurements": {"summary": "The work of adhesion was compared with published wetting, mostly read at second hand (Harding 1970, Ogino 1973, Li 1992, Gladkikh 2015, and others). Nearly all is of liquid drops, whose works were divided by 0.78, the median ratio of the liquids' measured tensions to the calculated surface energies. On 46 pairs, changes were 0.73 J/m² off, against 0.84 for predicting none, but changes of substrate alone were no better than predicting none, and Fe, Co and Ni on silica came out about 1 J/m² too low. So the least change is supported only for a change of metal. A single contact angle, fitted to all pairs, does better, at 0.60. Pairs that reacted in the laboratory were left out, though some are allowed here, such as Ti on MgO. The angle was not scored, and the height and the barrier are unchecked. Three pairs that were found later, on Y₂O₃ and BaTiO₃, were missed by 0.4 to 0.6 J/m², and leave those figures nearly as they are. Only 16 of the listed crystals were compared, so the rest are unchecked, as are films of Sb, Bi and compounds.", "properties": {"work of adhesion": {"bar": "missed, with an error in a change of 0.73 J/m² where at most 0.45 was allowed, and 73% of signs right where 80% were needed", "least_change_taken_as_resolved": "0.8 J/m²"}}, "failed": {"a work of adhesion's change between two substrates": "an error in a change of 0.68 J/m², against a bar of 0.45 and 0.60 for predicting no change"}}, "caution": "Some of these results are doubtful; see the notes after them.", "work_of_adhesion_J_per_m2": 1.89, "work_to_part_J_per_m2": 1.89, "work_to_part_before_sides_relax_J_per_m2": 3.15, "work_to_part_by_PET_MAD_J_per_m2": 1.43, "given_back_as_sides_relax_J_per_m2": {"film": 0.28, "ceramic": 0.98}, "contact_angle_degrees": 116, "metal_surface_energy_J_per_m2": 3.37, "ceramic_surface_energy_mean_of_both_faces_J_per_m2": 2.44, "first_layer_above_highest_ceramic_atom_angstrom": 1.71, "first_layer_to_nearest_ceramic_atom": {"Mo–Al": {"least_angstrom": 2.54, "mean_angstrom": 2.9, "film_atoms": 10, "film_atoms_near_the_least": 5, "near_means_within_angstrom": 0.35}, "Mo–O": {"least_angstrom": 2.17, "mean_angstrom": 2.65, "film_atoms": 10, "film_atoms_near_the_least": 5, "near_means_within_angstrom": 0.35}, "Mo–Be": {"least_angstrom": 2.81, "mean_angstrom": 3.4, "film_atoms": 10, "film_atoms_near_the_least": 3, "near_means_within_angstrom": 0.35}}, "in_the_top_angstrom_of_a_cell_of_the_bare_face": "4 O, 1 Al and 1 Be", "area_angstrom2": 72.4, "film_principal_strains": [0.0429, -0.0068], "angle_as_laid_between_film_shortest_in_plane_bond_and_face_shortest_repeat_degrees": 36.6, "k_mesh": [6, 2, 1], "electron_barrier_with_HSE06_edges_eV": 4.3, "ceramic_HSE06_gap_on_its_mesh_eV": 8.39, "barrier_range_over_the_middle_atoms_eV": 0.47, "barrier_definition": "The bulk's HSE06 conduction edge, lined up on the electrostatic potential at the slab's middle atoms, less the slab's r²SCAN+rVV10 Fermi level. The range is the span of those atoms' line-ups. That span is between single sites of a thin, relaxed slab, and isn't the mean's error. In 173 test designs the innermost atoms alone moved the mean by at most about 0.25 eV.", "bulk_HSE06_and_r2SCAN_edges_seconds_on_16_CPUs": 66, "crystals": ["BeAl₂O₄ is indexed in Pnma, with a = 9.386 Å, b = 5.464 Å, c = 4.415 Å, as DFT relaxed it. It started from the Crystallography Open Database's entry 9005861, which PET-MAD relaxed first."], "structure_relaxed_by_PET_MAD": {"cell_angstrom": [[0.0, 4.415, 0.0], [-16.392, 0.0, 0.0], [0.0, 0.0, 27.949]], "elements": ["Al", "Al", "Al", "O", "O", "O", "O", "O", "O", "Be", "Be", "Be", "O", "O", "O", "O", "O", "O", "Al", "Al", "Al", "Al", "Al", "Al", "O", "O", "O", "O", "O", "O", "Be", "Be", "Be", "O", "O", "O", "O", "O", "O", "Al", "Al", "Al", "Al", "Al", "Al", "O", "O", "O", "O", "O", "O", "Be", "Be", "Be", "O", "O", "O", "O", "O", "O", "Al", "Al", "Al", "Al", "Al", "Al", "O", "O", "O", "O", "O", "O", "Be", "Be", "Be", "O", "O", "O", "O", "O", "O", "Al", "Al", "Al", "Mo", "Mo", "Mo", "Mo", "Mo", "Mo", "Mo", "Mo", "Mo", "Mo", "Mo", "Mo", "Mo", "Mo", "Mo", "Mo", "Mo", "Mo", "Mo", "Mo", "Mo", "Mo", "Mo", "Mo", "Mo", "Mo", "Mo", "Mo", "Mo", "Mo", "Mo", "Mo", "Mo", "Mo", "Mo", "Mo", "Mo", "Mo", "Mo", "Mo"], "positions_angstrom": [[-4.1, 4.145, 5.519], [-9.564, 4.145, 5.519], [-15.027, 4.145, 5.519], [-0.084, 3.33, 5.5], [-5.548, 3.33, 5.5], [-11.012, 3.33, 5.5], [-2.651, 3.331, 5.5], [-8.115, 3.331, 5.5], [-13.579, 3.331, 5.5], [-1.367, 4.084, 6.069], [-6.831, 4.084, 6.069], [-12.295, 4.084, 6.069], [-1.367, 1.17, 6.333], [-6.831, 1.17, 6.333], [-12.295, 1.17, 6.333], [-4.099, 1.15, 6.449], [-9.563, 1.15, 6.449], [-15.027, 1.15, 6.449], [-0.07, 2.179, 7.04], [-5.534, 2.179, 7.04], [-10.998, 2.179, 7.04], [-2.664, 2.179, 7.04], [-8.128, 2.179, 7.04], [-13.592, 2.179, 7.04], [-1.367, 3.322, 7.7], [-6.831, 3.322, 7.7], [-12.295, 3.322, 7.7], [-4.099, 3.178, 7.851], [-9.563, 3.178, 7.851], [-15.027, 3.178, 7.851], [-4.099, 0.302, 8.078], [-9.563, 0.302, 8.078], [-15.027, 0.302, 8.078], [-5.369, 1.089, 8.639], [-10.833, 1.089, 8.639], [-16.297, 1.089, 8.639], [-2.829, 1.089, 8.64], [-8.293, 1.089, 8.64], [-13.757, 1.089, 8.64], [-1.366, 0.024, 9.202], [-6.83, 0.024, 9.202], [-12.294, 0.024, 9.202], [-4.094, 2.236, 9.657], [-9.566, 2.237, 9.656], [-15.026, 2.23, 9.611], [-0.068, 3.308, 10.192], [-5.543, 3.273, 10.245], [-11.037, 3.311, 10.231], [-2.624, 3.309, 10.231], [-8.119, 3.273, 10.245], [-13.593, 3.31, 10.192], [-1.347, 2.54, 10.854], [-6.83, 2.476, 10.866], [-12.313, 2.543, 10.855], [-1.335, 0.995, 10.962], [-6.83, 0.915, 11.0], [-12.324, 0.998, 10.96], [-4.083, 1.136, 11.214], [-9.578, 1.138, 11.214], [-15.027, 1.192, 11.118], [-16.307, 4.453, 11.63], [-5.409, 4.355, 11.838], [-10.923, 4.447, 11.81], [-2.737, 4.441, 11.81], [-8.252, 4.355, 11.837], [-13.744, 4.456, 11.629], [-1.285, 3.408, 12.352], [-6.831, 3.256, 12.406], [-12.374, 3.414, 12.35], [-4.026, 3.406, 12.589], [-9.638, 3.409, 12.589], [-15.025, 3.786, 12.7], [-4.064, 1.876, 12.758], [-9.597, 1.878, 12.758], [-15.019, 2.641, 13.701], [-5.362, 1.106, 13.406], [-11.005, 1.214, 13.377], [-16.309, 1.831, 14.12], [-2.655, 1.207, 13.375], [-8.299, 1.107, 13.406], [-13.721, 1.844, 14.128], [-1.574, 2.518, 13.823], [-6.831, 2.06, 13.72], [-12.072, 2.537, 13.828], [-16.619, 2.93, 15.996], [-18.5, 4.896, 15.744], [-20.01, 2.904, 15.886], [-21.655, 5.106, 15.713], [-23.224, 3.076, 16.099], [-24.804, 5.104, 15.711], [-26.438, 2.907, 15.887], [-27.963, 4.889, 15.734], [-29.836, 2.932, 16.003], [-15.061, 5.01, 15.773], [-15.031, 2.885, 18.053], [-16.684, 5.097, 17.995], [-18.311, 2.857, 18.004], [-19.939, 5.083, 17.958], [-21.544, 2.906, 18.035], [-23.232, 5.164, 18.04], [-24.914, 2.905, 18.036], [-26.523, 5.082, 17.957], [-28.148, 2.855, 18.003], [-29.778, 5.099, 17.994], [-16.673, 2.893, 20.227], [-18.312, 5.101, 20.227], [-19.952, 2.893, 20.227], [-21.591, 5.101, 20.227], [-23.23, 2.893, 20.227], [-24.869, 5.101, 20.227], [-26.508, 2.893, 20.227], [-28.148, 5.101, 20.227], [-29.787, 2.893, 20.227], [-15.034, 5.101, 20.227], [-15.034, 2.893, 22.449], [-16.673, 5.101, 22.449], [-18.312, 2.893, 22.449], [-19.952, 5.101, 22.449], [-21.591, 2.893, 22.449], [-23.23, 5.101, 22.449], [-24.869, 2.893, 22.449], [-26.508, 5.101, 22.449], [-28.148, 2.893, 22.449], [-29.787, 5.101, 22.449]]}, "structure_relaxed_by_DFT": {"cell_angstrom": [[0.0, 4.415, 0.0], [-16.392, 0.0, 0.0], [0.0, 0.0, 27.949]], "elements": ["Al", "Al", "Al", "O", "O", "O", "O", "O", "O", "Be", "Be", "Be", "O", "O", "O", "O", "O", "O", "Al", "Al", "Al", "Al", "Al", "Al", "O", "O", "O", "O", "O", "O", "Be", "Be", "Be", "O", "O", "O", "O", "O", "O", "Al", "Al", "Al", "Al", "Al", "Al", "O", "O", "O", "O", "O", "O", "Be", "Be", "Be", "O", "O", "O", "O", "O", "O", "Al", "Al", "Al", "Al", "Al", "Al", "O", "O", "O", "O", "O", "O", "Be", "Be", "Be", "O", "O", "O", "O", "O", "O", "Al", "Al", "Al", "Mo", "Mo", "Mo", "Mo", "Mo", "Mo", "Mo", "Mo", "Mo", "Mo", "Mo", "Mo", "Mo", "Mo", "Mo", "Mo", "Mo", "Mo", "Mo", "Mo", "Mo", "Mo", "Mo", "Mo", "Mo", "Mo", "Mo", "Mo", "Mo", "Mo", "Mo", "Mo", "Mo", "Mo", "Mo", "Mo", "Mo", "Mo", "Mo", "Mo"], "positions_angstrom": [[-4.1, 4.145, 5.519], [-9.564, 4.145, 5.519], [-15.027, 4.145, 5.519], [-0.084, 3.33, 5.5], [-5.548, 3.33, 5.5], [-11.012, 3.33, 5.5], [-2.651, 3.331, 5.5], [-8.115, 3.331, 5.5], [-13.579, 3.331, 5.5], [-1.367, 4.084, 6.069], [-6.831, 4.084, 6.069], [-12.295, 4.084, 6.069], [-1.367, 1.17, 6.333], [-6.831, 1.17, 6.333], [-12.295, 1.17, 6.333], [-4.099, 1.15, 6.449], [-9.563, 1.15, 6.449], [-15.027, 1.15, 6.449], [-0.07, 2.179, 7.04], [-5.534, 2.179, 7.04], [-10.998, 2.179, 7.04], [-2.664, 2.179, 7.04], [-8.128, 2.179, 7.04], [-13.592, 2.179, 7.04], [-1.367, 3.322, 7.7], [-6.831, 3.322, 7.7], [-12.295, 3.322, 7.7], [-4.099, 3.178, 7.851], [-9.563, 3.178, 7.851], [-15.027, 3.178, 7.851], [-4.099, 0.302, 8.078], [-9.563, 0.302, 8.078], [-15.027, 0.302, 8.078], [-5.369, 1.089, 8.639], [-10.833, 1.089, 8.639], [-16.297, 1.089, 8.639], [-2.829, 1.089, 8.64], [-8.293, 1.089, 8.64], [-13.757, 1.089, 8.64], [-1.366, 0.024, 9.202], [-6.83, 0.024, 9.202], [-12.294, 0.024, 9.202], [-4.094, 2.238, 9.66], [-9.566, 2.239, 9.66], [-15.026, 2.231, 9.615], [-0.067, 3.307, 10.183], [-5.54, 3.282, 10.23], [-11.037, 3.309, 10.219], [-2.622, 3.309, 10.219], [-8.119, 3.282, 10.23], [-13.593, 3.307, 10.183], [-1.347, 2.537, 10.85], [-6.83, 2.489, 10.857], [-12.312, 2.538, 10.85], [-1.333, 0.991, 10.941], [-6.83, 0.928, 10.981], [-12.326, 0.992, 10.941], [-4.08, 1.138, 11.203], [-9.579, 1.138, 11.202], [-15.026, 1.184, 11.116], [-16.309, 4.445, 11.626], [-5.41, 4.369, 11.83], [-10.925, 4.444, 11.801], [-2.734, 4.443, 11.802], [-8.25, 4.37, 11.83], [-13.742, 4.446, 11.626], [-1.286, 3.397, 12.333], [-6.83, 3.273, 12.372], [-12.373, 3.399, 12.334], [-4.028, 3.407, 12.567], [-9.631, 3.407, 12.565], [-15.025, 3.758, 12.675], [-4.061, 1.878, 12.754], [-9.597, 1.878, 12.753], [-15.022, 2.594, 13.647], [-5.37, 1.117, 13.388], [-11.019, 1.196, 13.343], [-16.31, 1.816, 14.114], [-2.639, 1.195, 13.344], [-8.288, 1.118, 13.387], [-13.734, 1.816, 14.112], [-1.589, 2.531, 13.82], [-6.829, 2.101, 13.698], [-12.065, 2.534, 13.82], [-16.588, 2.926, 15.967], [-18.512, 4.892, 15.712], [-20.034, 2.883, 15.887], [-21.65, 5.115, 15.681], [-23.224, 2.99, 16.071], [-24.799, 5.115, 15.681], [-26.416, 2.882, 15.886], [-27.936, 4.89, 15.71], [-29.858, 2.92, 15.967], [-15.028, 5.034, 15.719], [-15.029, 2.879, 18.012], [-16.695, 5.091, 17.966], [-18.316, 2.857, 17.986], [-19.954, 5.076, 17.959], [-21.554, 2.892, 18.015], [-23.226, 5.127, 18.024], [-24.897, 2.891, 18.015], [-26.496, 5.076, 17.959], [-28.136, 2.857, 17.986], [-29.759, 5.09, 17.969], [-16.67, 2.887, 20.183], [-18.309, 5.095, 20.183], [-19.948, 2.887, 20.183], [-21.588, 5.095, 20.183], [-23.227, 2.887, 20.183], [-24.866, 5.095, 20.183], [-26.505, 2.887, 20.183], [-28.144, 5.095, 20.183], [-29.784, 2.887, 20.183], [-15.031, 5.095, 20.183], [-15.031, 2.887, 22.406], [-16.67, 5.095, 22.406], [-18.309, 2.887, 22.406], [-19.948, 5.095, 22.406], [-21.588, 2.887, 22.406], [-23.227, 5.095, 22.406], [-24.866, 2.887, 22.406], [-26.505, 5.095, 22.406], [-28.144, 2.887, 22.406], [-29.784, 5.095, 22.406]]}, "notes_on_the_results": {"warnings": ["The ceramic's top, from which the height is taken, is at its highest O, and 0.77 Å above the bare face's. Of the atoms in its outer 1 Å, 3 of 12 O have risen by 0.17 to 0.77 Å, 3 of 3 Al have risen by 0.38 to 0.50 Å and 1 of 3 Be has risen by 0.87 Å. The rest have kept their heights within 0.1 Å."]}, "run_times": ["search of a film's placings with PET-MAD (124 atoms): 167 s on 16 vCPUs (AMD EPYC).", "r²SCAN+rVV10 relaxation of a slab, 5 runs (40 to 124 atoms): 44 to 724 s each on 16 vCPUs (AMD EPYC, Intel Xeon).", "r²SCAN+rVV10 levels of a slab (124 atoms): 66 s on 16 vCPUs (AMD EPYC)."]}